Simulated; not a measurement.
{"formula": "Ti6N", "space_group": "P-31m", "property": "surface energy and work function", "of": {"face": "(1 0 -1 0)", "termination": "2 Ti, with Ti2N at 1.45 Å beneath it as cut"}, "method": {"name": "r²SCAN on a slab", "program": "dft", "known_error": "In our r²SCAN tests, work functions were 0.2 eV too low on average and up to 0.7 (37 faces of 16 crystals), and five elements' mean surface energies within 21% of measurement; compounds' are untested."}, "notes": ["The surface stress is rough: in our test on one face of a metal, it went from 0.8 to 1.9 N/m with the mesh and the thickness.", "The cut breaks 49.4 Ti–Ti (2.90 to 3.03 Å) bonds per nm², for the two new faces together.", "The slab is bare and stoichiometric. A learned potential (PET-OMat) chose its cut and starting positions, from which r²SCAN relaxed it. A reconstruction may have been missed, and no other thickness was tried."], "values": {"surface_energy_J_per_m2": 1.98, "work_function_eV": 3.27, "tensile_surface_stress_averaged_over_directions_N_per_m": 2.9, "outer_atoms_move_out_from_slab_middle_A": {"Ti": -0.08}}, "structure": {"cell": {"a": 5.114, "c": 4.752}, "sites": [["Ti", "6k", 0.3269, 0, 0.2587], ["N", "1a", 0, 0, 0]], "relaxed_in": "r²SCAN", "starting_structure": "a calculated one, made by putting other elements into a structure from the Materials Project or the Crystallography Open Database and relaxing it with the learned potential PET-OMat", "slab": {"atoms": 28, "thickness_A": 17.7, "surface_cell": {"a": 4.75, "b": 5.11, "gamma": 90.0}}}, "ground_state": {"method": "r²SCAN", "program": "dft", "energy_above_hull_meV_per_atom": 22, "magnetic_order": "none"}, "run_times": {"this_property": ["The learned potential PET-OMat, first guess at the structure, which DFT may not use (7 atoms): 9 s on 4 vCPUs (AMD EPYC).", "The learned potential PET-OMat, screening and relaxations of candidate slabs, 3 runs (at most 112 atoms): from 32 s (1 face) to 1.9 min (13 faces) on 16 vCPUs, summing to 3.1 min.", "r²SCAN relaxation in a fixed cell (35 atoms, 36 k-points, cell with vacuum, 5 steps): 34 s on 16 vCPUs (AMD EPYC).", "r²SCAN single point (35 atoms, 64 k-points, cell with vacuum): 38 s on 16 vCPUs (AMD EPYC).", "r²SCAN single point, 3 runs (7 atoms): from 12 s (1,694 k-points) to 52 s (1,980 k-points) on 4 vCPUs, summing to 1.8 min.", "r²SCAN relaxation in a fixed cell, 2 runs (64 k-points, cell with vacuum, 5 steps): 12 s (21 atoms) and 44 s (28 atoms) on 16 vCPUs (AMD EPYC).", "r²SCAN single point, 2 runs (cell with vacuum): 10 s (21 atoms, 121 k-points) and 46 s (28 atoms, 132 k-points) on 16 vCPUs (AMD EPYC).", "Together these used 1.8 vCPU-hours.", "These runs were for 3 cuts of its faces together."]}}